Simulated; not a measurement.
{"material": "amorphous In₂O₃", "defect": "electrons trapped by the film itself, singly and as a closed-shell pair", "method": "These results are calculated by density functional theory, in the hybrid HSE06 unless a key names another functional. The film is modelled by 6 periodic cells, with no surface, which were chosen from 8 for a low energy and a wide gap. First the learned potential PET-MAD-S 1.6 quenched them from the melt at about 60 K/ps, with springs to keep hot anions from pairing. r²SCAN then aged each by keeping whichever of over 100 local disturbances lowered it, and r²SCAN+rVV10 relaxed it to zero stress. Plain r²SCAN then relaxed its atoms once more. Each site is one cell, with the deepest trap that was found in it at each charge. A pair can lie elsewhere than a single carrier, or switch several bonds, so U needn't be one trap's. Our plane-wave PAW DFT code relaxed each charge at fixed volume and spin, first in r²SCAN (500 eV) from distorted starts and from the neighbouring charges' structures, and then in HSE06 (450 eV) from the best of those, at the k-point (¼, ¼, ¼), with Γ too for the band edges. Spin–orbit coupling and zero-point motion are left out. Charged cells have Kumagai and Oba's correction, and vertical levels that of Gake et al., both in our own code, with the film's dielectric constants from perturbation theory in r²SCAN, at Γ in one to three of its cells.", "known_error": "In our tests, mostly on vacancies, H and main-group guests in oxides and nitrides, a site's thermodynamic level in HSE06 moved by 0.05 eV in VASP at the same structures (root mean square), by 0.2 in a cell four times as large, and by 0.2 with 60% more starts, which moved a mean of six sites by 0.1. Most hardly moved, and a few by 1 eV or more. Those starts moved HSE06's vertical levels by 0.4 eV, and formation energies in both HSE06 and r²SCAN by 0.2, apart from two sites in Si₃N₄. Where we compared them, HSE06's gaps of such cells lay from about 1.5 eV under measured ones (SiO₂ and AlN) to about 1 over (Nb₂O₅), so whether a level near an edge is in a real film's gap isn't settled.", "check_against_measurements": "In HSE06, eleven vertical levels in amorphous oxides were 0.9 eV from measured absorption, photoemission and detrapping energies (root mean square), which misses our bar of 0.6, though an absorption also has the attraction that these leave out. The error in a change was 1.2 eV, against 2.1 for predicting none. HSE06's thermodynamic levels in two silicate glasses failed against redox potentials in melts: under 80% of pairs were in order, and changes were worse than predicting none. A melt compensates each charge and these cells don't, and the errors follow the defect's charge, by about 1 eV for each unit.", "definitions": "A level is the Fermi level at which two relaxed charges are equal in energy, whatever barrier lies between them. A vertical level keeps the atoms of its first charge, and has no attraction between electron and hole. Each method's edges are its own highest filled and lowest empty levels of the same cell with nothing added. They can be tail states, and they and the film's own traps can lie on the miscoordinated atoms that a fast quench leaves. U is the level at which a charge gains an electron less that at which it loses one. A carrier counts as spread if under about half of it lies in a sphere of 15 atoms' volume. So small a cell can't hold a shallow, hydrogen-like state. A state with no unpaired electron is spin-restricted. Each method has its own state of each charge, which is the lowest that it found, except that one with a spread carrier has to be 0.7 eV lower to count. Charges that weren't tried can be lower, as the film itself can trap further carriers. A bond is any contact within 0.45 Å of the covalent radii's sum that no third atom bridges at over 80°. An atom's spin or share is that in its Voronoi cell.", "charges_tried": ["0", "−1", "−2"], "site": "2 of 6", "the_host_cells_atoms_by_number_of_bonds_in_r2scan": {"In": {"5": 19, "6": 22, "7": 1}, "O": {"3": 18, "4": 45}}, "structure_before_relaxing_made_from_the_r2scan_host": {"lattice_angstrom": [[11.011, 0.068, -0.165], [0.068, 11.144, -0.133], [-0.165, -0.133, 11.095]], "positions_angstrom": {"In1": [7.03, -0.02, 6.07], "In2": [4.35, 1.04, 2.38], "In3": [1.5, 3.74, 6.11], "In4": [4.07, 0.59, 5.66], "In5": [9.76, 1.9, 5.85], "In6": [2.06, 3.99, 1.46], "In7": [8.96, 6.76, 9.19], "In8": [4.43, 3.68, 4.16], "In9": [1.28, 1.37, 3.25], "In10": [10.32, 9.56, 10.02], "In11": [4.22, 0.92, 9.65], "In12": [7.34, 2.62, 3.41], "In13": [8.69, 1.76, 9.04], "In14": [-0.02, 4.13, 9.11], "In15": [7.25, 8.34, 1.1], "In16": [4.7, 8.83, 3.57], "In17": [3.18, 4.11, 9.5], "In18": [10.09, 4.4, 3.82], "In19": [7.63, 0.73, 0.72], "In20": [4.25, 5.98, 6.35], "In21": [1.49, 9.85, 4.96], "In22": [9.9, 9.94, 6.85], "In23": [6.92, 6.03, 3.45], "In24": [5.56, 6.45, 9.33], "In25": [1.92, 6.56, 4.07], "In26": [0.68, 6.75, 7.15], "In27": [6.13, 3.58, 0.26], "In28": [6.62, 7.95, 6.31], "In29": [1.81, 6.92, 10.54], "In30": [9.26, 10.92, 3.19], "In31": [5.74, 3.12, 7.5], "In32": [9.79, 3.22, 0.81], "In33": [9.64, 7.81, 4.27], "In34": [10.13, 6.5, 1.19], "In35": [7.06, 9.64, 9.37], "In36": [8.12, 4.97, 6.66], "In37": [1.24, 9.05, 1.87], "In38": [1.43, 0.95, 7.62], "In39": [1.14, 0.89, 10.77], "In40": [4.53, 5.98, 1.22], "In41": [3.15, 8.77, 7.74], "In42": [4.33, 9.76, 0.11], "O43": [5.11, 10.19, 2.05], "O44": [9.52, 5.24, 10.54], "O45": [8.65, 11.01, 9.92], "O46": [2.85, 0.16, 3.95], "O47": [2.54, 7.28, 6.13], "O48": [4.61, 4.86, 8.09], "O49": [2.59, 8.57, 3.64], "O50": [8.52, 7.2, 2.42], "O51": [8.08, 10.14, 1.71], "O52": [0.18, 7.49, 3.02], "O53": [2.35, 1.99, 9.32], "O54": [7.79, 3.33, 7.94], "O55": [5.53, 1.05, 7.16], "O56": [5.88, -0.08, 10.57], "O57": [8.72, 9.61, 4.87], "O58": [3.71, 6.19, 10.29], "O59": [3.35, 0.65, 0.51], "O60": [6.16, 1.99, 1.69], "O61": [5.39, 7.1, 4.83], "O62": [9.91, 8.45, 8.28], "O63": [7.83, 2.53, 10.87], "O64": [9.98, 5.62, 7.68], "O65": [8.27, 4.38, 2.69], "O66": [6.4, 5.63, 0.02], "O67": [8.12, 6.62, 5.2], "O68": [0.27, 2.66, 4.56], "O69": [1.69, 4.87, 7.91], "O70": [3.0, 2.7, 2.93], "O71": [0.55, 10.55, 0.57], "O72": [0.06, 2.7, 7.42], "O73": [5.48, 9.96, 5.2], "O74": [7.41, 9.51, 7.35], "O75": [1.59, 7.82, 8.71], "O76": [5.72, 7.46, 2.23], "O77": [2.99, 4.85, 5.04], "O78": [5.36, 1.8, 4.26], "O79": [8.74, 3.63, 5.21], "O80": [0.32, 10.54, 3.27], "O81": [2.81, 2.13, 6.41], "O82": [2.68, 5.85, 2.25], "O83": [4.92, 7.66, 7.63], "O84": [0.08, 0.13, 6.09], "O85": [0.31, 5.56, 5.18], "O86": [8.73, 0.65, 7.25], "O87": [5.87, 4.4, 5.75], "O88": [5.76, 8.32, 10.48], "O89": [10.94, 4.69, 1.92], "O90": [8.12, 1.07, 4.62], "O91": [10.43, 2.46, 10.0], "O92": [9.04, 1.66, 2.17], "O93": [0.21, 7.83, 0.25], "O94": [3.97, 3.93, 0.47], "O95": [3.68, 10.12, 9.2], "O96": [0.08, 8.41, 5.86], "O97": [0.82, 2.22, 1.38], "O98": [8.41, 8.28, 10.51], "O99": [1.36, 4.76, 10.62], "O100": [7.26, 6.47, 7.96], "O101": [0.39, 10.95, 8.88], "O102": [2.91, 8.42, 0.78], "O103": [5.14, 2.74, 9.5], "O104": [5.55, 4.65, 2.72], "O105": [2.72, 10.44, 6.56]}}, "gap_in_hse06_ev": 2.09, "gap_in_r2scan_ev": 1.08, "levels": [{"charges": "0/−1", "above_valence_edge_in_hse06_ev": null, "below_conduction_edge_in_hse06_ev": null, "notes_on_hse06": ["Here there is no value, as a carrier is spread over the cell at charge −1."]}, {"charges": "−1/−2", "above_valence_edge_in_hse06_ev": null, "below_conduction_edge_in_hse06_ev": null, "notes_on_hse06": ["Here there is no value, as a carrier is spread over the cell at charge −1 and −2."]}, {"charges": "0/−2", "above_valence_edge_in_hse06_ev": null, "below_conduction_edge_in_hse06_ev": null, "notes_on_hse06": ["Here there is no value, as a carrier is spread over the cell at charge −2."]}], "states_in_hse06": [{"charge": "0", "unpaired_electrons": 0, "lowest_of_the_charges_tried_at_fermi_levels": "throughout the gap", "unpaired_electrons_tried_in_either_method": [0], "starts": {"HSE06": 1, "r²SCAN": 1}, "largest_force_ev_per_angstrom": 0.043}, {"charge": "−1", "unpaired_electrons": 1, "carriers": "some spread over the cell", "atoms_with_most_spin": [{"atom": "In33", "spin": 0.02, "bonds": "O at 2.11, O at 2.11, O at 2.14, O at 2.15, O at 2.24 Å"}], "unpaired_electrons_tried_in_either_method": [1], "starts": {"HSE06": 6, "r²SCAN": 11}, "largest_force_ev_per_angstrom": 0.007}, {"charge": "−2", "unpaired_electrons": 0, "carriers": "some spread over the cell", "unpaired_electrons_tried_in_either_method": [0], "starts": {"HSE06": 1, "r²SCAN": 26}, "largest_force_ev_per_angstrom": 0.035}]}